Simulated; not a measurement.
{"formula": "Y2Ni4SnGe3", "space_group": "P-4m2", "property": "orbital make-up of the electronic states", "method": {"name": "r²SCAN, with Löwdin's projections of the states", "program": "our DFT code", "known_error": "In our tests on 61 crystals, our DFT code and VASP agreed within 0.05 eV on a centre and 1 point on a share nine times in ten, but another choice of orbitals often changes a share by 10 to 60% of itself, and typically moves a centre by 0.1 eV, or by 0.3 for an early metal's d and 0.7 for a metal's p."}, "notes": ["Our DFT code projects the states on free atoms' orbitals, made orthogonal by Löwdin's method, and our own script averages over energy, so counts and shares are approximate.", "A shell's centre is the mean energy of the middle 80% of its filled states, over all its element's atoms, and its marks are the means around their 10% and 90% points. Its count includes its share of the bonds, so a formally empty shell has one too.", "Energies are from the Fermi level, and states are counted down to −12 eV, or −17 for Y 4d, Sn 5s, Sn 5p, Ge 4s and Ge 4p. A shell may have gaps between its marks, so its centre is a mean and needn't be a level. Weight in a distant band can pull a mark far out, and the centre too.", "Densities of states are of both spins, and are converged to about 5%, except beside narrow peaks and in dips. Those at the Fermi level are averaged over about 0.1 eV, so beside a steep edge they take in its tail.", "The rest of the states lies in shells that aren't named, such as most elements' outer s, or in no orbital, as between the atoms. Most metals' empty p shells aren't projected on, so their neighbours' counts and shares take in part of that weight.", "The d shell of Y is wide enough to take in part of the neighbours' states, so its weight in the filled states and at the Fermi level can be too high.", "These states are calculated without spin–orbit coupling, which would split Sn 5p."], "structure": {"cell": {"a": 4.09, "c": 9.888}, "sites": [["Y", "2g", 0, 0.5, 0.2357], ["Ni", "1a", 0, 0, 0], ["Ni", "1b", 0.5, 0.5, 0], ["Ni", "2g", 0, 0.5, 0.6416], ["Sn", "1c", 0.5, 0.5, 0.5], ["Ge", "1d", 0, 0, 0.5], ["Ge", "2g", 0, 0.5, 0.8762]], "relaxed_in": "r²SCAN", "starting_structure": "a calculated one from the Alexandria database"}, "values": {"filled_shells": {"Y 4d": {"electrons_per_atom": 2.1, "centre_eV": -2.72, "lower_mark_eV": -7.9, "upper_mark_eV": -0.4}, "Ni 3d": {"electrons_per_atom": 8.9, "centre_eV": -2.07, "lower_mark_eV": -3.5, "upper_mark_eV": -0.9}, "Sn 5s": {"electrons_per_atom": 1.3, "centre_eV": -8.33, "lower_mark_eV": -11.5, "upper_mark_eV": -3.6}, "Sn 5p": {"electrons_per_atom": 2.8, "centre_eV": -3.96, "lower_mark_eV": -8.8, "upper_mark_eV": -0.9}, "Ge 4s": {"electrons_per_atom": 1.4, "centre_eV": -9.24, "lower_mark_eV": -10.9, "upper_mark_eV": -4.8}, "Ge 4p": {"electrons_per_atom": 3.1, "centre_eV": -3.52, "lower_mark_eV": -6.0, "upper_mark_eV": -0.9}}, "states_at_the_fermi_level_per_eV_per_atom": 0.55, "mean_states_per_eV_per_atom_in_ranges_from_the_fermi_level": {"−1.5 to 0 eV": 0.76, "−0.3 to 0 eV": 0.57, "0 to 0.3 eV": 0.48, "0 to 1.5 eV": 0.38}, "shares_at_the_fermi_level_percent": {"Ni 3d": 44, "Y 4d": 24, "Ge 4p": 20, "Sn 5p": 4, "Ge 4s": 2, "Sn 5s": 1, "the rest": 6}, "states_at_the_fermi_level_per_eV_per_atom_of_its_element": {"Y 4d": 0.66, "Ni 3d": 0.61, "Sn 5s": 0.032, "Sn 5p": 0.23, "Ge 4s": 0.032, "Ge 4p": 0.36}}, "ground_state": {"method": "r²SCAN", "program": "our DFT code", "energy_above_hull_meV_per_atom": 24, "magnetic_order": "none"}, "notes_on_the_results": {"notes": ["Within 1.5 eV of the Fermi level the density of states, per eV and atom and averaged over about 0.1 eV, is highest (1.48) at the lower end of that range. Within 1.5 eV of the Fermi level it is lowest (0.19) at the upper end of that range."]}, "run_times": {"this_property": ["Our DFT code, r²SCAN single point with density of states (10 atoms, 324 k-points, 1,792-point k-mesh for the density of states): 45 s on 16 vCPUs (AMD EPYC)."]}}